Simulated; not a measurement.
{"material": "amorphous Hf₇₂Al₂₀La₈ oxide", "family": "amorphous high-κ oxides", "design": {"base": "Hf", "second": "Al", "second_percent": 20, "third": "La", "third_percent": 8, "fourth": null, "fourth_percent": 0, "nitrogen": 0}, "nominal_atomic_percent": {"Al": 6.99, "Hf": 25.17, "La": 2.8, "O": 65.03}, "method": "One cell of this glass, which learned potentials quenched from the melt and DFT then relaxed. One cell's values scatter about the glass's. Springs kept the hot anions from pairing. So fast a quench leaves more disorder than a real glass has, and the composition may really crystallise or unmix. VASP then calculated the cells in r²SCAN+rVV10 at one k-point, without spin. A cell counts as relaxed if no force is over 0.15 eV/Å. A learned potential proposes how the ions follow a strain or a field, and directions in which it slides are pinned. That can leave one cell's modulus a fifth too high. The moduli are Voigt's averages, an upper bound. Neighbours are counted within 1.32 times the cation's usual distance to its three nearest anions, and their means are over the cations. The mean bond length averages each kind of bond's median. The formation energy is from the elements' crystals and molecules, whose runs had their own cutoff and k-meshes, with no correction. The electrons' responses are plain r²SCAN's. The spectrum is of independent electrons on a finer mesh, with the empty bands raised by HSE06's shift. Tauc's line is fitted where α is 30,000 to 200,000 per cm, and no gap is given where it ends well below the cells' lowest transitions. The index is at 633 nm, from ε∞ in a finite field, with that spectrum's dispersion.", "check_against_measurements": {"summary": "Against measurements on dense films and bulk glasses of oxides and oxynitrides, this method's mean error, and its root-mean-square error in a change, were: density 1% low and 5% (45 cases); Young's modulus 18% low and 21% (29 cases); index 1% high and 3% (34 cases); dielectric constant κ 3% low and 37% (76 cases); Tauc gap 13% low and 23% (31 cases, and 1 with no value). Over amorphous materials of all sorts, they were 1% high and 2% for 50 bond lengths, and 1% high and 13% for 53 coordination numbers. No formation energy or thermal conductivity was compared.", "properties": {"density": {"bar": "met", "least_change_taken_as_resolved": "12%"}, "Young's modulus": {"bar": "missed, with an error in a change of 21% (23% among films), against a bar of 11% and 64% for predicting no change", "least_change_taken_as_resolved": "26%"}, "refractive index": {"bar": "missed, with an error in a change of 4.1% among films, against a bar of 3.5% and 19% for predicting no change", "least_change_taken_as_resolved": "7%"}, "dielectric constant κ": {"bar": "missed, with an error in a change of 37% (45% among films), against a bar of 15% and 90% for predicting no change", "least_change_taken_as_resolved": "57%"}, "Tauc gap": {"bar": "missed, with an error in a change of 23%, against a bar of 9% and 39% for predicting no change", "least_change_taken_as_resolved": "26%"}, "mean bond length": {"bar": "missed, with an error in a change of 2.7% among films, against a bar of 2% and 22% for predicting no change", "least_change_taken_as_resolved": "4%"}, "mean coordination number": {"bar": "missed, with an error in a change of 13% (15% among films), against a bar of 10% and 69% for predicting no change", "least_change_taken_as_resolved": "17%"}}}, "atoms_in_the_cell": {"Al": 7, "Hf": 25, "La": 3, "O": 65}, "density_g_per_cm3": 8.154, "youngs_modulus_gpa": 150.468, "mean_coordination": 6.114, "mean_bond_length_angstrom": 2.111, "formation_energy_ev_per_atom": -3.662, "bulk_modulus_gpa": 119.292, "shear_modulus_gpa": 58.331, "failures": [], "structure_from_the_learned_potential": {"cubic_cell_side_angstrom": 10.785, "positions_angstrom": {"Al": [[6.457, 8.19, 2.183], [1.409, 1.437, 4.658], [6.421, 0.297, 0.674], [7.188, 1.201, 8.459], [5.431, 8.076, 5.19], [10.459, 1.571, 9.316], [6.933, 0.286, 3.518]], "Hf": [[2.105, 3.574, 9.085], [4.01, 4.585, 5.931], [6.084, 3.173, 2.706], [1.062, 4.87, 4.669], [8.75, 9.579, 9.203], [0.818, 9.246, 0.185], [9.179, 0.809, 1.478], [6.648, 6.4, 8.276], [1.267, 6.457, 1.644], [1.72, 6.937, 7.947], [9.275, 4.444, 7.958], [2.655, 3.325, 2.17], [9.667, 7.377, 6.372], [8.86, 6.617, 0.089], [3.485, 0.849, 9.924], [2.507, 7.898, 5.094], [9.295, 2.065, 4.624], [4.011, 6.656, 10.582], [5.128, 9.251, 7.891], [10.452, 9.48, 3.574], [10.346, 3.815, 1.129], [6.866, 3.144, 6.197], [4.24, 6.331, 3.082], [6.012, 3.496, 9.924], [4.629, 0.95, 5.737]], "La": [[1.229, 10.228, 7.434], [8.168, 5.935, 3.6], [3.55, 10.393, 2.449]], "O": [[7.627, 3.588, 4.175], [3.235, 5.409, 1.466], [6.576, 3.816, 0.923], [0.804, 8.062, 6.288], [0.56, 2.967, 5.013], [5.198, 9.784, 5.86], [3.096, 4.302, 4.026], [7.109, 1.431, 2.037], [7.871, 7.421, 1.599], [10.149, 5.736, 4.996], [9.502, 9.028, 7.455], [2.045, 6.606, 3.58], [3.77, 10.729, 8.198], [2.574, 5.673, 9.309], [5.931, 1.574, 7.183], [4.747, 10.671, 0.362], [7.654, 7.71, 9.407], [0.144, 8.007, 2.08], [8.198, 5.211, 9.511], [4.38, 2.511, 1.877], [8.719, 10.686, 3.303], [4.364, 6.531, 5.179], [8.968, 3.206, 6.328], [3.193, 8.3, 6.982], [2.379, 7.787, 0.604], [9.893, 8.265, 10.387], [5.795, 4.784, 6.884], [1.638, 9.447, 4.091], [7.475, 1.229, 5.036], [6.1, 7.707, 6.849], [5.179, 0.711, 3.845], [10.647, 10.565, 9.67], [0.038, 5.695, 0.224], [6.285, 9.898, 2.229], [2.096, 1.605, 3.065], [2.155, 5.834, 6.133], [5.39, 5.419, 9.642], [9.31, 8.185, 4.568], [1.606, 1.517, 8.955], [9.745, 2.465, 2.667], [4.807, 7.874, 9.276], [8.873, 5.044, 1.594], [4.071, 8.441, 3.81], [8.045, 10.462, 0.242], [2.241, 10.7, 0.376], [3.967, 2.851, 9.797], [5.734, 5.096, 3.177], [5.05, 7.354, 1.456], [8.949, 0.948, 8.447], [8.205, 5.987, 6.943], [10.762, 10.46, 1.733], [9.759, 2.176, 0.071], [0.801, 4.561, 2.615], [2.637, 0.874, 5.774], [10.664, 6.051, 7.84], [6.507, 7.659, 3.879], [10.69, 0.491, 4.92], [6.396, 1.5, 10.051], [2.963, 3.625, 7.298], [6.824, 10.178, 8.48], [1.478, 8.568, 9.038], [5.06, 2.959, 5.142], [1.578, 3.321, 0.433], [7.408, 3.179, 8.332], [10.776, 3.371, 8.765]]}}, "structure_relaxed_by_dft": {"cubic_cell_side_angstrom": 10.754, "positions_angstrom": {"Al": [[6.427, 8.172, 2.157], [1.39, 1.417, 4.623], [6.401, 0.284, 0.682], [7.157, 1.205, 8.453], [5.407, 8.071, 5.159], [10.439, 1.581, 9.278], [6.924, 0.268, 3.542]], "Hf": [[2.118, 3.577, 9.058], [3.998, 4.587, 5.909], [6.0, 3.045, 2.829], [1.063, 4.852, 4.651], [8.73, 9.561, 9.161], [0.841, 9.24, 0.156], [9.148, 0.8, 1.484], [6.577, 6.402, 8.278], [1.253, 6.431, 1.632], [1.693, 6.926, 7.909], [9.228, 4.446, 7.973], [2.649, 3.315, 2.14], [9.607, 7.359, 6.359], [8.858, 6.613, 0.087], [3.522, 0.879, 9.886], [2.49, 7.883, 5.055], [9.271, 2.084, 4.632], [3.99, 6.641, 10.545], [5.101, 9.23, 7.835], [10.388, 9.418, 3.551], [10.318, 3.788, 1.114], [6.864, 3.167, 6.224], [4.249, 6.301, 3.071], [6.066, 3.518, 9.987], [4.628, 0.978, 5.745]], "La": [[1.219, 10.225, 7.382], [8.131, 5.892, 3.568], [3.539, 10.409, 2.434]], "O": [[7.629, 3.566, 4.19], [3.235, 5.384, 1.441], [6.549, 3.76, 1.045], [0.793, 8.029, 6.258], [0.558, 2.95, 5.002], [5.236, 9.795, 5.802], [3.085, 4.26, 4.012], [7.102, 1.404, 2.045], [7.85, 7.433, 1.57], [10.12, 5.717, 4.99], [9.499, 9.034, 7.412], [2.06, 6.565, 3.558], [3.797, 0.002, 8.13], [2.57, 5.672, 9.261], [5.919, 1.597, 7.183], [4.752, 10.566, 0.314], [7.669, 7.687, 9.364], [0.07, 7.905, 2.113], [8.108, 5.17, 9.535], [4.337, 2.423, 1.829], [8.686, 10.619, 3.297], [4.336, 6.525, 5.166], [8.962, 3.213, 6.338], [3.198, 8.321, 6.932], [2.359, 7.781, 0.606], [9.897, 8.258, 10.341], [5.755, 4.788, 6.908], [1.612, 9.411, 4.038], [7.46, 1.222, 5.046], [6.09, 7.695, 6.799], [5.194, 0.824, 3.818], [10.644, 10.544, 9.605], [0.053, 5.662, 0.19], [6.235, 9.876, 2.256], [2.054, 1.602, 3.028], [2.151, 5.819, 6.122], [5.363, 5.395, 9.675], [9.224, 8.139, 4.558], [1.628, 1.524, 8.925], [9.724, 2.45, 2.662], [4.853, 7.792, 9.184], [8.871, 5.052, 1.579], [4.06, 8.448, 3.806], [8.018, 10.416, 0.242], [2.25, 10.705, 0.362], [3.973, 2.881, 9.773], [5.676, 5.001, 3.213], [5.03, 7.337, 1.435], [8.917, 0.949, 8.434], [8.161, 5.963, 6.945], [10.721, 10.39, 1.718], [9.723, 2.151, 0.066], [0.803, 4.535, 2.602], [2.638, 0.861, 5.715], [10.61, 6.061, 7.849], [6.435, 7.573, 3.826], [10.65, 0.472, 4.906], [6.355, 1.5, 10.043], [2.95, 3.597, 7.25], [6.797, 10.151, 8.451], [1.523, 8.563, 8.999], [5.08, 2.972, 5.124], [1.562, 3.313, 0.417], [7.412, 3.167, 8.33], [10.752, 3.374, 8.748]]}}, "run_times": ["melt and quench on the learned potential PET-MAD-S 1.6 (with VASP's single points, to correct its pressure), 6 runs (100 to 103 atoms): 3,838 to 7,749 s each on 4 vCPUs (AMD EPYC, Intel Xeon).", "r²SCAN+rVV10 relaxation in VASP, 6 runs (100 to 103 atoms): 350 to 3,357 s each on 16 vCPUs (AMD EPYC, Intel Xeon).", "r²SCAN response to a field in VASP, 4 runs (100 to 103 atoms): 1,027 to 2,878 s each on 16 vCPUs (AMD EPYC, Intel Xeon).", "r²SCAN+rVV10 force constants in VASP, 4 runs (100 to 103 atoms): 614 to 1,215 s each on 16 vCPUs (AMD EPYC, Intel Xeon).", "r²SCAN+rVV10 elastic constants in VASP, 5 runs (100 to 103 atoms): 1,028 to 2,145 s each on 16 vCPUs (AMD EPYC, Intel Xeon).", "HSE06 levels in VASP, 4 runs (100 to 103 atoms): 189 to 430 s each on 16 vCPUs (AMD EPYC, Intel Xeon).", "r²SCAN optical spectrum in VASP, 4 runs (100 to 103 atoms): 740 to 1,068 s each on 16 vCPUs (AMD EPYC, Intel Xeon).", "r²SCAN+rVV10 elastic constants in VASP, with no result: 1,677 s on 16 vCPUs (AMD EPYC)."]}